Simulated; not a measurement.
{"formula": "Mg4AgGa3", "space_group": "Pmma", "property": "orbital make-up of the electronic states", "method": {"name": "r²SCAN, with Löwdin's projections of the states", "program": "our DFT code", "known_error": "In our tests on 61 crystals, our DFT code and VASP agreed within 0.05 eV on a centre and 1 point on a share nine times in ten, but another choice of orbitals often changes a share by 10 to 60% of itself, and typically moves a centre by 0.1 eV, or by 0.3 for an early metal's d and 0.7 for a metal's p."}, "notes": ["Our DFT code projects the states on free atoms' orbitals, made orthogonal by Löwdin's method, and our own script averages over energy, so counts and shares are approximate.", "A shell's centre is the mean energy of the middle 80% of its filled states, over all its element's atoms, and its marks are the means around their 10% and 90% points. Its count includes its share of the bonds, so a formally empty shell has one too.", "Energies are from the Fermi level, and states are counted down to −12 eV, or −17 for Ga 4s and Ga 4p. A shell may have gaps between its marks, so its centre is a mean and needn't be a level. Weight in a distant band can pull a mark far out, and the centre too.", "Densities of states are of both spins, and are converged to about 5%, except beside narrow peaks and in dips. Those at the Fermi level are averaged over about 0.1 eV, so beside a steep edge they take in its tail.", "The rest of the states lies in shells that aren't named, such as most elements' outer s, or in no orbital, as between the atoms. Most metals' empty p shells aren't projected on, so their neighbours' counts and shares take in part of that weight."], "structure": {"cell": {"a": 9.592, "b": 6.282, "c": 4.884}, "sites": [["Mg", "4g", 0, 0.2499, 0], ["Mg", "4k", 0.25, 0.2496, 0.4088], ["Ag", "2c", 0, 0, 0.5], ["Ga", "2d", 0, 0.5, 0.5], ["Ga", "2e", 0.25, 0, 0.9017], ["Ga", "2f", 0.25, 0.5, 0.8997]], "relaxed_in": "r²SCAN", "starting_structure": "a calculated one from the Alexandria database"}, "values": {"filled_shells": {"Ag 4d": {"electrons_per_atom": 9.8, "centre_eV": -5.51, "lower_mark_eV": -5.9, "upper_mark_eV": -4.8}, "Ga 4s": {"electrons_per_atom": 1.6, "centre_eV": -6.1, "lower_mark_eV": -8.9, "upper_mark_eV": -1.6}, "Ga 4p": {"electrons_per_atom": 3.0, "centre_eV": -2.98, "lower_mark_eV": -6.7, "upper_mark_eV": -0.6}}, "states_at_the_fermi_level_per_eV_per_atom": 0.29, "mean_states_per_eV_per_atom_in_ranges_from_the_fermi_level": {"−1.5 to 0 eV": 0.32, "−0.3 to 0 eV": 0.33, "0 to 0.3 eV": 0.32, "0 to 1.5 eV": 0.32}, "shares_at_the_fermi_level_percent": {"Ga 4p": 56, "Ga 4s": 12, "Ag 4d": 2, "the rest": 31}, "states_at_the_fermi_level_per_eV_per_atom_of_its_element": {"Ag 4d": 0.038, "Ga 4s": 0.092, "Ga 4p": 0.43}}, "ground_state": {"method": "r²SCAN", "program": "our DFT code", "energy_above_hull_meV_per_atom": 47, "magnetic_order": "none"}, "notes_on_the_results": {"notes": ["Within 1.5 eV of the Fermi level the density of states, per eV and atom and averaged over about 0.1 eV, is highest (0.39) at +1.25 eV. Within 1.5 eV of the Fermi level it is lowest (0.24) at +0.75 eV."]}, "run_times": {"this_property": ["Our DFT code, r²SCAN single point with density of states (16 atoms, 168 k-points, 1,078-point k-mesh for the density of states): 41 s on 16 vCPUs (AMD EPYC)."]}}